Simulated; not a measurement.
{"film": "amorphous In–W oxide (In:W = 5:1)", "defect": "an oxygen vacancy", "series": "Oxygen vacancies in amorphous In–W oxide (In:W = 5:1), from site to site", "method": "Plane-wave PAW DFT in our DFT code, at the one k-point (¼, ¼, ¼) and at the film's own fixed lattice. r²SCAN found the structures, with the middle of a smooth cutoff at 330 eV in the searches and then at 540 eV. HSE06, DD-PBE0 and HISS are single points at those structures, at 510 eV. DD-PBE0 has 1/ε∞ = 0.258 of exact exchange, by the film's calculated ε∞, and HISS is a double range-separated hybrid. An even number of electrons was relaxed without spin, and then tested for a lower magnetic state in r²SCAN, but in the hybrids' single points only at saddles with a narrow gap, and where W has about a fifth or more of r²SCAN's highest filled level. \"HSE06, relaxed\" is no single point, but has each structure converged again in HSE06. At each charge DFT relaxed starting structures about the site, and for a full shell that stayed there a learned potential proposed more. The lowest form at the site was taken, which needn't be the lowest in the cell. Where hops were searched, it then settled, step by step, into any lower minimum that it reaches with its electrons kept, either over less than 0.2 eV or, if that minimum is no hop away, by a way no higher than its lowest hop. Values are for the settled form unless they say otherwise. No search was made for single electrons on one or two W ions, which r²SCAN may not hold. A vacancy lies at that O site of the perfect film which is left over when all O are matched to those by the least movement, so it can move while trapped electrons stay on some of the same metals. An ionised one often settles at another site, and its main level then includes that move. Annealing, which wasn't done, would let an ionised one find lower sites and the glass close up further about it, and so raise its levels. Where no other start held two electrons, some moved metals or an O by 1 to 3 Å to make room for them, and how fast such a form arises is unknown. A formation energy has the Fermi level at the conduction edge, counts O from ½O₂ and H from ½H₂ at rest, and has Kumagai and Oba's correction for a charge's images. A level (q/q′) is the Fermi level at which those charges tie. Levels are counted from the same method's conduction edge in the perfect cell, with its atoms at rest, so a negative one is in the gap and a positive one in the band. That edge is at Γ, from a 2×2×2 mesh. Electrons that spread over more than a quarter of the atoms are the band's, and give no value. Atoms' shares and charges, lengths and harmonic wavenumbers are r²SCAN's. A free energy adds the ideal gas and three modes for each atom that comes or goes, and no other change in the film's vibrations or edges. To see whether the glass itself had relaxed, each full shell's form was undone, with any missing O put back in the best of up to 25 holes. A form one hop away wasn't, and may include such a gain. It's the end of one of the lowest few hops, and others may end lower. A metal counts as bonded to O and to H within 2.65 and 2.45 Å for In and 2.55 and 2.25 Å for W. A bond to O is broken or made if it passes that by 0.15 Å on both sides. Coordinates are in Å from the O, the vacant site, the H or the middle of two H.", "film's_making": "The film is modelled by 6 cubic and periodic cells of 165 atoms, with no surface and no hydrogen of their own. They're fully oxidised (In at +3, W at +6), so no cation dopes them, and they have no carriers. A learned potential cooled each from a melt, at 30 K/ps from 1,900 to 700 K, at no pressure. Its cations began mixed at random, and cells so small can't show whether they would separate. r²SCAN relaxed the cells to zero pressure, though a cube keeps a shear stress, mostly of 1 to 2 GPa, and aged them: it put a vacancy (neutral, and +2) or a proton at each O, or a hydride beside each metal atom, relaxed, undid that and relaxed again, and kept forms that were over 0.04 eV lower with no O–O or metal–metal bond. A wider search can still find lower ones. A sputtered or ALD film isn't made so, and its structure may differ.", "known_errors": "A random sample of defects was repeated, across some tens of amorphous oxides of In or Sn with various other cations. At the same structures, 34 r²SCAN levels differed in VASP by 0.03 eV, and 70 formation energies by 0.05 (root mean squares; 2 and 4% of the gap). From each method's conduction edge, 136 levels lay on average 0.53 eV higher in r²SCAN than in the RPA with G₀W₀'s edge, and 0.38 higher in HSE06 (20 and 14% of G₀W₀'s gap). DD-PBE0's and HISS's differed from the RPA's by 2 and 4% of it (root mean squares), though their gaps are 19 and 23% wider. None of those was a one-electron level, or that of a hydroxyl's own search. The following tests are of the same methods in amorphous In–Ga–Zn oxides, and not in this film. At 34 sites r²SCAN's search was repeated with twice the effort and another seed. Of their 60 forms, 49 kept their energy within 0.05 eV. Seven came out lower, by up to 0.4 eV (about 30% of r²SCAN's gap), and four higher, by up to 0.75. Forms in five compositions were relaxed again in cells eight times as large, in r²SCAN at the lower cutoff and with no new search. Some bare vacancies then gave their electrons to the band, and fell by 0.4 to 1.5 eV (30% of r²SCAN's gap or more), so the small cell can hold forms that a film wouldn't. They were all three neutral ones whose filled level lay within 0.3 eV of the conduction edge, three of 13 from there to 0.7, and seven of nine at +1 within 0.6, but none of 13 deeper forms. With electrons kept at the defect, 39 levels moved by 0.05 eV (root mean square; 4% of that gap), and 81 formation energies by 0.06, but 20 others, in which more than five atoms move over 0.5 Å, by 0.18 (15%). Where the ionised vacancy barely stays at its site, how far it settles depends on the search. ", "lab_check": "Nothing that this method gives for defects in this film has been checked against measurements. Against six measured amorphous oxides with Sn or Mg, HSE06's gaps were on average 31% too narrow, and HISS's and DD-PBE0's 12 and 15% off (root mean squares). What follows is of the same method in oxides of In, Ga and Zn alone. We found no measured thermodynamic level or formation energy of this defect in an amorphous film, so those and their trends with composition are unchecked. In crystalline ZnO, each method makes the vacancy deep, with no stable +1 charge, as is observed. Its filled level's depth there was 32% (1.0 eV) less than its absorption peak's energy in HSE06, which misses our bar of 0.8 eV, and 9 to 11% less in DD-PBE0 and HISS. With no bar set, 53 neutral vacancies' filled levels in amorphous InGaZnO₄ were compared with the mean optical depths of states in two sorts of transistor, which were put down to vacancies only by comparison with DFT. On average HSE06's were 17 and 31% too shallow, DD-PBE0's 36 and 13% too deep, and HISS's within 15%. HSE06's gap of amorphous InGaZnO₄ is 21% under measured ones, and DD-PBE0's and HISS's are 8 to 9% over.", "cell": {"atoms": "In50 W10 O105", "side_Å": 13.17, "film's_density_g/cm³": 6.73}, "site": "cell 6, site 91 (In4), an O that was chosen at random, apart from its cell's others", "that_O_in_the_perfect_film": {"its_metals_(and_how_many_O_each_has)": "In at 2.11 Å (5 O), In at 2.19 Å (5 O), In at 2.26 Å (5 O), In at 2.32 Å (6 O)", "Bader_charge_e": -1.3, "electron's_potential_energy_over_the_mean_at_O_eV": -0.01, "atoms_within_3.5_Å_xyz": "O 0.00 0.00 0.00; In 0.27 -0.45 2.04; In -0.30 -1.72 -1.31; In -0.39 2.11 -0.74; In 2.23 0.28 -0.59; O 1.25 1.59 -1.91; O 2.30 -0.79 1.39; O 1.76 -1.42 -1.79; O -1.38 2.66 0.95; O -1.98 -0.91 -2.30; O 2.71 1.90 0.76; O -1.65 -0.03 2.97; O -2.14 -2.74 -0.26"}, "cell's_gap_eV": {"r²SCAN": 1.83, "HSE06": 2.83, "DD-PBE0": 3.62, "HISS": 3.72, "HSE06, relaxed": 2.87}, "calculated_static_permittivity_in_the_correction": 15.1, "charges": [{"charge": "+2", "starting_structures": "29, of which 6 went to another place or bonding", "film's_change": {"furthest_move": "In by 1.60 Å", "move_over_0.5_Å": "6 In and 11 O", "bonds_broken": "6 In–O", "bonds_made": "7 In–O"}, "atoms_within_3.5_Å_xyz": "O 1.05 1.25 -1.29; O 2.13 -0.83 1.01; In 0.58 -0.63 2.39; In 2.52 -0.16 -0.98; In 0.70 2.60 0.33; In -0.44 -2.27 -1.75; O 1.59 -1.71 -1.95; O -1.24 2.73 0.94; O -1.98 -0.96 -2.33; O -1.53 -0.06 2.86; O 0.85 1.30 3.10", "formation_energy_eV": {"r²SCAN": 4.09, "HSE06": 4.29, "DD-PBE0": 5.01, "HISS": 5.34, "HSE06, relaxed": 4.36}, "of_which_the_images'_correction_in_r²SCAN_eV": 0.23, "a_lower_form_one_hop_away": {"hop": "the vacancy moves", "barrier_in_r²SCAN_eV": 0.68, "formation_energy_eV": {"r²SCAN": 3.55, "HSE06": 3.69, "DD-PBE0": 4.41, "HISS": 4.76, "HSE06, relaxed": 3.75}}}, {"charge": "+1", "starting_structures": "6, of which 4 gave electrons to the conduction band", "trapped_electrons": {"of_the_highest_filled_level": "In with 4 O has 29% (and gains 0.44 e), In with 5 O has 5% (and gains 0.07 e), In with 5 O has 4% (and gains 0.08 e)", "closest_of_those_metals": "In–In at 3.43 Å, against 3.36 in the perfect film"}, "film's_change": {"furthest_move": "In by 0.59 Å", "move_over_0.5_Å": "1 In and 1 O", "bonds_broken": "1 In–O", "bonds_made": "2 In–O"}, "trapped_electrons'_Kohn–Sham_level_eV": {"r²SCAN": -0.71, "HSE06": -1.11, "DD-PBE0": -1.82, "HISS": -1.52, "HSE06, relaxed": -1.19}, "formation_energy_eV": {"r²SCAN": 4.58, "HSE06": 4.59, "DD-PBE0": 4.98, "HISS": 5.35, "HSE06, relaxed": 4.62}, "of_which_the_images'_correction_in_r²SCAN_eV": 0.08}, {"charge": "0", "starting_structures": "34", "trapped_electrons": {"of_the_highest_filled_level": "In with 3 O has 20% (and gains 0.58 e), In with 4 O has 20% (and gains 0.56 e)", "closest_of_those_metals": "In–In at 2.95 Å, against 3.64 in the perfect film"}, "film's_change": {"furthest_move": "O by 1.06 Å", "move_over_0.5_Å": "10 O and 1 In", "bonds_broken": "5 In–O", "bonds_made": "6 In–O"}, "atoms_within_3.5_Å_xyz": "In -0.13 -1.50 -0.97; In 0.13 -0.48 1.78; O 0.79 1.42 -1.58; In 2.41 0.40 -0.63; O 2.32 -0.73 1.25; In -0.80 2.59 -0.84; O 1.84 -1.31 -1.78; O -1.87 -1.12 -2.12; O -1.40 2.67 1.05; O 0.85 1.12 3.07; O -1.65 -0.09 3.00; O 2.72 2.04 0.71", "trapped_electrons'_Kohn–Sham_level_eV": {"r²SCAN": -1.37, "HSE06": -1.94, "DD-PBE0": -2.67, "HISS": -2.46, "HSE06, relaxed": -2.01}, "formation_energy_eV": {"r²SCAN": 3.82, "HSE06": 3.57, "DD-PBE0": 3.61, "HISS": 3.99, "HSE06, relaxed": 3.57}, "a_lower_form_one_hop_away": {"hop": "the vacancy moves", "barrier_in_r²SCAN_eV": 1.0, "formation_energy_eV": {"r²SCAN": 2.92, "HSE06": 2.8, "DD-PBE0": 2.84, "HISS": 3.32, "HSE06, relaxed": 2.81}}}], "level_(+2/0)_from_the_conduction_edge_eV": {"r²SCAN": -0.14, "HSE06": -0.36, "DD-PBE0": -0.7, "HISS": -0.67, "HSE06, relaxed": -0.39}, "that_level_with_the_lower_forms_one_hop_away_eV": {"r²SCAN": -0.31, "HSE06": -0.44, "DD-PBE0": -0.79, "HISS": -0.72, "HSE06, relaxed": -0.47}, "stable_charge_at_the_conduction_edge,_before_any_hop": {"r²SCAN": "0", "HSE06": "0", "DD-PBE0": "0", "HISS": "0", "HSE06, relaxed": "0"}, "those_methods_agree_on_it": true, "levels_with_every_charge_at_the_chosen_site_eV": {"(+2/+1)": {"r²SCAN": 0.49, "HSE06": 0.3, "DD-PBE0": -0.04, "HISS": 0.01, "HSE06, relaxed": 0.26}, "(+1/0)": {"r²SCAN": -0.76, "HSE06": -1.02, "DD-PBE0": -1.37, "HISS": -1.35, "HSE06, relaxed": -1.05}}, "correlation_energy_U_there,_the_second_electron's_level_less_the_first's_eV": {"r²SCAN": -1.25, "HSE06": -1.32, "DD-PBE0": -1.33, "HISS": -1.37, "HSE06, relaxed": -1.31}, "repeats": [{"method": "Exact exchange with RPA correlation in our DFT code, on r²SCAN's orbitals, with a screening cutoff of 200 eV and at the same k-point and structures. The program warns of so coarse a mesh, but in one InGaZnO₄ cell a 2×2×2 one moved a level and two barriers by under 0.01 eV (about 1% of a barrier). The gap and the edge are G₀W₀'s, on r²SCAN, with a 2×2×2 mesh and a screening cutoff of 100 eV, and the images' correction is r²SCAN's.", "cell's_gap_eV": 3.07, "level_(+2/0)_from_the_conduction_edge_eV": -0.63}], "notes": ["At charge +2, the film doesn't go back once the defect is undone, but in r²SCAN stays 0.21 eV over where it began.", "At charge 0, the film doesn't go back once the defect is undone, but in r²SCAN stays 0.08 eV over where it began."], "note_on_the_runs": "A run of rough relaxations has up to four, with the time of all and the steps of the longest.", "run_times": ["rough r²SCAN relaxations of a search, in our DFT code, 46 runs (164 to 165 atoms): 100 to 2,581 s each on 4 vCPUs (AMD EPYC, Intel Xeon).", "relaxations with a learned potential, and not DFT, 2 runs (164 atoms): 7 to 8 s each on one shared H100.", "r²SCAN relaxation and single point, in our DFT code, 6 runs (164 to 165 atoms): 402 to 919 s each on 8 vCPUs (AMD EPYC, Intel Xeon).", "single points in HSE06, DD-PBE0, HISS, with the search for lower states, in our DFT code, 4 runs (164 to 165 atoms): 55 to 122 s each on one H100.", "HSE06 relaxation and single point, in our DFT code, 4 runs (164 to 165 atoms): 23 to 51 s each on one H100.", "the molecule O₂ in each method, in our DFT code (2 atoms): 322 s on 8 vCPUs (Intel Xeon).", "r²SCAN force constants by finite differences, in our DFT code (165 atoms): 240 s on 8 vCPUs (AMD EPYC).", "single point with r²SCAN, then GW, in our DFT code (165 atoms): 49 s on one H100.", "single point with r²SCAN, then the RPA, in our DFT code, 2 runs (164 atoms): 320 to 323 s each on one H100.", "single points in r²SCAN, HSE06, DD-PBE0, HISS, with the search for lower states, in our DFT code (165 atoms): 149 s on one H100.", "single points in HSE06, with the search for lower states, in our DFT code (165 atoms): 46 s on one H100."]}